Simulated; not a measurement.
{"material": "GaN with Mg on 16.7% of the cation sites and Ti on 16.7% of the cation sites, as a (0001) film at 0% biaxial strain", "series": ["GaN with n Mg on cation sites and n Ti on cation sites, in a cell of 48 formula units, as a film at 0% strain: the number n changes", "GaN with 8 X on cation sites and 8 Ti on cation sites, in a cell of 48 formula units, as a film at 0% strain: the element X changes", "GaN with 8 Mg on cation sites and 8 X on cation sites, in a cell of 48 formula units, as a film at 0% strain: the element X changes", "GaN with 8 Mg on cation sites and 8 Ti on cation sites, in a cell of 48 formula units, as a film: the strain changes"], "method": "Plane-wave PAW DFT in our DFT code, with static nuclei, in a neutral periodic cell of 48 formula units, Ga32Mg8Ti8N48. Structures were searched with the learned potential PET-MAD, which also proposed the steps, and relaxed on r²SCAN+rVV10's forces at the k-point (¼, ¼, ¼). Values in r²SCAN, PBEsol and LDA are each relaxed again in that functional, on its own lattice, and HSE06's are single points on the r²SCAN+rVV10 structures. Energies, gaps and charges are taken on four k-points that include Γ, after a search for lower electronic states, which also tries spin in the main method, and in the others if the gap is narrow. A gap is between the last filled and the first empty level there, a defect's included. The smooth cutoff is centred at 570 eV, or 510 eV in HSE06. The film is a bulk cell with no surfaces, whose plane is held at this strain from the same composition's stress-free wurtzite phase (positive is tensile). Its height is free. The cations are in one fixed quasi-random arrangement. Coordinations are Hoppe's effective ones, with their weighted bond lengths. The dopants' and vacancies' sites aren't searched again in the reversed state, so it can differ in energy. Uniform reversal is a climbing elastic band on which the columns of atoms along c are held in step. The atoms are otherwise free. A barrier is its top over the starting state. That top wasn't tested for a second unstable direction, so a lower way may lie beside it. The polarisation is half the charge that a reversal moves along c, by Berry phases. Those phases, and the images' and the reversed state's energies, are at (¼, ¼, ¼). The steepest slope is the field along c at which the band's own path would run downhill throughout. Nothing is relaxed in a field, so it only estimates the intrinsic coercive field. Real films switch by nuclei and moving walls, at lower fields. The free path holds no atoms, and its barrier depends on the cell's size. It was searched with PET-MAD, on which its way between the saddles rests. The other methods have only the saddle that is highest in the main one.", "known_errors": ["The checks against measurements give mean differences, for r²SCAN+rVV10 unless another method is named. Our marks were set beforehand. A value's is in brackets, and changes between compositions or stresses have to be within 50% of their size, with 80% going the right way.", "The polarisation, against the remanent one of AlScN, AlBN, AlYN, AlGdN, GaScN and ZnMgO films: 7% off on 15 values (mark 10%); the changes are 37% off; 6 of 6 go the right way. This met our marks.", "The steepest slope of a uniform reversal's energy against its polarisation, in stress-free cells, against alloy films' coercive fields: 4.0 times as large on 9 values (mark 50%). This missed our marks. In clamped AlScN it's 6 times. Films switch by nuclei and moving walls.", "That slope's relative changes, against those of coercive fields: the changes are 39% off; 12 of 14 go the right way. This met our marks.", "Barriers have no measured values. Other dopants weren't checked, nor the effects of vacancies.", "VASP's r²SCAN+rVV10 differs by 1% on 6 barriers (of 228 meV per formula unit on average).", "In undoped crystals, on 24 barriers (of 409 meV per formula unit on average), the differences from the RPA are 3% for r²SCAN+rVV10, 4% for r²SCAN, 8% for PBEsol, 4% for LDA and 2% for HSE06.", "The free path is searched twice, the second time harder, and the lower sound one is kept. ", "Our DFT code warns that the Berry phases' mesh is coarse, but 2×2×4 k-points changed 7 polarisations by 0.2% at most.", "Another quasi-random arrangement of the dopants changed 12 uniform barriers by 4% on average, and 19 meV per formula unit at most."], "starting_state": {"r²SCAN+rVV10": {"a_A": 3.229, "c_A": 5.176, "c_over_a": 1.603, "mean_u": 0.3807, "least_and_most_buckling_of_a_column_A": [0.53, 0.68], "volume_per_cation_site_A3": 23.37, "by_element": {"Ga": {"coordination": 3.9, "bond_A": 1.947, "bader_charge_e": 1.65}, "Mg": {"coordination": 3.9, "bond_A": 2.053, "bader_charge_e": 1.7}, "Ti": {"coordination": 3.9, "bond_A": 1.924, "bader_charge_e": 2.04}, "N": {"coordination": 3.9, "bond_A": 1.957, "bader_charge_e": -1.73}}, "mean_stress_in_the_plane_GPa": 0.0}, "gap_eV": {"r²SCAN+rVV10": 1.85, "HSE06": 2.75}}, "uniform_reversal": {"by the layered hexagonal structure": {"motion": "Each buckled layer flattens, and buckles the other way.", "barrier_meV_per_formula_unit": {"r²SCAN+rVV10": 373.3, "r²SCAN": 375.7, "PBEsol": 351.8, "LDA": 363.2, "HSE06": 382.3}, "polarisation_uC_per_cm2": {"r²SCAN+rVV10": 127.3, "r²SCAN": 126.9, "PBEsol": 127.0, "LDA": 129.4}, "steepest_slope_as_a_field_there_and_back_MV_per_cm": {"r²SCAN+rVV10": [28.5, 28.6], "r²SCAN": [28.8, 28.8], "PBEsol": [26.8, 27.0], "LDA": [28.0, 28.1]}, "reversed_state's_energy_meV_per_formula_unit": {"r²SCAN+rVV10": 1.2, "r²SCAN": 1.2, "PBEsol": 0.8, "LDA": 0.6}, "r²SCAN+rVV10": {"anions'_mean_travel_against_the_cations_A": 1.235, "effective_charge_of_an_anion_over_that_travel_e": -3.01, "images": {"charge_switched_uC_per_cm2": [0.0, 6.5, 19.5, 40.8, 67.3, 96.6, 127.3, 156.3, 185.2, 212.4, 234.7, 248.0, 254.6], "energy_meV_per_formula_unit": [0.0, 16.3, 64.9, 148.9, 254.0, 340.4, 373.5, 344.2, 261.8, 154.5, 66.4, 17.5, 1.2], "largest_force_left_eV_per_A": 0.06}}, "top": {"r²SCAN+rVV10": {"a_A": 3.229, "c_A": 4.797, "c_over_a": 1.486, "mean_u": 0.5006, "least_and_most_buckling_of_a_column_A": [-0.01, 0.0], "volume_per_cation_site_A3": 21.65, "by_element": {"Ga": {"coordination": 3.2, "bond_A": 1.862, "bader_charge_e": 1.69}, "Mg": {"coordination": 3.6, "bond_A": 1.98, "bader_charge_e": 1.7}, "Ti": {"coordination": 3.7, "bond_A": 1.897, "bader_charge_e": 2.04}, "N": {"coordination": 3.3, "bond_A": 1.884, "bader_charge_e": -1.75}}, "mean_stress_in_the_plane_GPa": -21.5}, "gap_eV": {"r²SCAN+rVV10": 1.33, "HSE06": 2.19}}}}, "lowest_free_path_found": {"search": "PET-MAD relaxed 10 paths, towards 1 reversed state. The one that was kept, by its r²SCAN+rVV10 top, began as the route by the layered hexagonal structure, taken by single columns. It has 19 high summits in PET-MAD, of which r²SCAN+rVV10 refined 1.", "barrier_meV_per_formula_unit": {"r²SCAN+rVV10": 95.2, "r²SCAN": 91.0, "PBEsol": 88.5, "LDA": 94.0, "HSE06": 89.2}, "r²SCAN+rVV10": {"barrier_eV_per_cell": 4.57, "barrier_over_the_lowest_uniform_one": 0.26, "columns_at_the_top": {"under a fifth of the way": 17, "on their way": 1, "over four fifths of the way": 6}}, "top": {"r²SCAN+rVV10": {"a_A": 3.229, "c_A": 5.234, "c_over_a": 1.621, "mean_u": 0.4374, "least_and_most_buckling_of_a_column_A": [-0.67, 0.71], "volume_per_cation_site_A3": 23.63, "by_element": {"Ga": {"coordination": 3.8, "bond_A": 1.939, "bader_charge_e": 1.66}, "Mg": {"coordination": 3.9, "bond_A": 2.04, "bader_charge_e": 1.7}, "Ti": {"coordination": 3.9, "bond_A": 1.917, "bader_charge_e": 2.04}, "N": {"coordination": 3.8, "bond_A": 1.948, "bader_charge_e": -1.73}}, "mean_stress_in_the_plane_GPa": -2.0}, "gap_eV": {"r²SCAN+rVV10": 1.79, "HSE06": 2.63}}}, "changes": {"from": "GaN with Mg on 16.7% of the cation sites and Ti on 16.7% of the cation sites, stress-free", "the barrier to uniform reversal by the layered hexagonal structure, in meV per formula unit": {"r²SCAN+rVV10": 124.8, "r²SCAN": 116.0, "PBEsol": 120.1, "LDA": 130.1, "HSE06": 122.7, "methods_agree_on_the_sign": "yes"}, "the barrier on the lowest free path found, in meV per formula unit": {"r²SCAN+rVV10": 1.7, "r²SCAN": 1.3, "PBEsol": 1.5, "LDA": 1.9, "HSE06": 1.9, "methods_agree_on_the_sign": "too close to tell"}, "the polarisation that reverses by the layered hexagonal structure, in μC/cm²": {"r²SCAN+rVV10": 0.0, "r²SCAN": 0.0, "PBEsol": 0.0, "LDA": 0.0, "methods_agree_on_the_sign": "too close to tell"}}, "r²SCAN+rVV10_structure_at_the_top_by_the_layered_hexagonal_structure": {"cell_A": [[9.687, 0.0, 0.0], [0.0, 11.185, 0.0], [0.0, 0.0, 9.593]], "fractional_positions": {"Ga": "0.0029 0.0069 0.9723; 0.1716 0.2502 0.9808; 0.0025 0.1634 0.2228; 0.9926 0.9995 0.4676; 0.1665 0.2497 0.4605; 0.0027 0.1683 0.7172; 0.1608 0.4149 0.7150; 0.9958 0.6729 0.2164; 0.1678 0.9186 0.2187; 0.9958 0.5006 0.4586; 0.9952 0.6650 0.7247; 0.1650 0.9209 0.7224; 0.3355 0.1628 0.2350; 0.4969 0.4106 0.2230; 0.5021 0.2475 0.4931; 0.3317 0.5023 0.9549; 0.5043 0.7453 0.9514; 0.4995 0.9186 0.2011; 0.5111 0.7539 0.4903; 0.5029 0.9188 0.7366; 0.8355 0.2476 0.9648; 0.6616 0.1661 0.2123; 0.6666 0.9976 0.4647; 0.8314 0.2460 0.4741; 0.6693 0.1626 0.7272; 0.8378 0.4143 0.7192; 0.6637 0.4961 0.9516; 0.8318 0.9212 0.1908; 0.6692 0.4999 0.4884; 0.8274 0.7558 0.4706; 0.6775 0.6687 0.7284; 0.8346 0.9209 0.7493", "Mg": "0.1702 0.4171 0.2240; 0.3339 0.9998 0.9625; 0.3362 0.9966 0.4770; 0.3294 0.1641 0.7045; 0.4991 0.4189 0.7164; 0.3377 0.6699 0.7163; 0.6641 0.0020 0.9738; 0.8307 0.7518 0.9688", "Ti": "0.0013 0.4988 0.9848; 0.1676 0.7515 0.9543; 0.1617 0.7515 0.4869; 0.4968 0.2506 0.9442; 0.3372 0.6688 0.2280; 0.3332 0.4997 0.4828; 0.8286 0.4116 0.2201; 0.6661 0.6635 0.2121", "N": "0.0001 0.9974 0.2232; 0.1680 0.2441 0.2213; 0.9989 0.1667 0.4659; 0.1613 0.4201 0.4600; 0.9998 0.0029 0.7175; 0.1599 0.2549 0.7205; 0.0031 0.1718 0.9747; 0.1694 0.4193 0.9791; 0.9919 0.5056 0.2037; 0.1647 0.7497 0.2221; 0.9931 0.6658 0.4684; 0.1556 0.9096 0.4695; 0.9978 0.5005 0.7394; 0.1596 0.7510 0.7199; 0.0064 0.6640 0.9724; 0.1588 0.9111 0.9718; 0.3323 0.9977 0.2206; 0.4974 0.2492 0.2087; 0.3345 0.1734 0.4706; 0.5029 0.4164 0.4763; 0.3334 0.9902 0.7190; 0.5071 0.2470 0.7316; 0.3356 0.1725 0.9699; 0.4944 0.4208 0.9632; 0.3430 0.5065 0.2426; 0.5033 0.7498 0.2223; 0.3375 0.6723 0.4620; 0.5077 0.9120 0.4623; 0.3219 0.5001 0.6946; 0.5138 0.7491 0.7217; 0.3351 0.6657 0.9832; 0.5002 0.9049 0.9756; 0.6664 0.0013 0.2175; 0.8331 0.2464 0.2202; 0.6661 0.1662 0.4668; 0.8332 0.4146 0.4537; 0.6694 0.9993 0.7210; 0.8341 0.2507 0.7197; 0.6673 0.1757 0.9732; 0.8303 0.4152 0.9873; 0.6634 0.4927 0.2221; 0.8300 0.7534 0.2154; 0.6689 0.6621 0.4502; 0.8317 0.9169 0.4697; 0.6781 0.5038 0.7191; 0.8370 0.7537 0.7246; 0.6624 0.6568 0.9912; 0.8420 0.9233 0.9704"}}, "run_times": ["one route's r²SCAN+rVV10 relaxations and elastic bands in our DFT code, with starts and steps from PET-MAD (96 atoms): 1,047 s on 8 vCPUs (AMD EPYC 9755).", "a search for paths with PET-MAD, and its r²SCAN+rVV10 saddles in our DFT code, 2 runs (96 atoms): 2,868 to 6,600 s each on 16 vCPUs (AMD EPYC 9755).", "r²SCAN+rVV10 single points in our DFT code, with a search for lower electronic states and Bader charges (96 atoms): 638 s on 8 vCPUs (AMD EPYC 9755).", "the phases, bands and saddle relaxed again in r²SCAN, in our DFT code, with steps from PET-MAD (96 atoms): 766 s on 8 vCPUs (AMD EPYC 9755).", "r²SCAN single points in our DFT code, with a search for lower electronic states (96 atoms): 274 s on 8 vCPUs (AMD EPYC 9755).", "the phases, bands and saddle relaxed again in PBEsol, in our DFT code, with steps from PET-MAD (96 atoms): 385 s on 8 vCPUs (AMD EPYC 9755).", "PBEsol single points in our DFT code, with a search for lower electronic states (96 atoms): 68 s on 8 vCPUs (AMD EPYC 9755).", "the phases, bands and saddle relaxed again in LDA, in our DFT code, with steps from PET-MAD (96 atoms): 519 s on 8 vCPUs (AMD EPYC 9755).", "LDA single points in our DFT code, with a search for lower electronic states (96 atoms): 84 s on 8 vCPUs (AMD EPYC 9755).", "HSE06 single points in our DFT code, with a search for lower electronic states (96 atoms): 77 s on one H100.", "r²SCAN+rVV10 single points in our DFT code, with a search for lower electronic states and Berry phases (96 atoms): 761 s on 8 vCPUs (AMD EPYC 9755).", "r²SCAN single points in our DFT code, with a search for lower electronic states and Berry phases (96 atoms): 680 s on 8 vCPUs (AMD EPYC 9755).", "PBEsol single points in our DFT code, with a search for lower electronic states and Berry phases (96 atoms): 183 s on 8 vCPUs (AMD EPYC 9755).", "LDA single points in our DFT code, with a search for lower electronic states and Berry phases (96 atoms): 133 s on 8 vCPUs (AMD EPYC 9755)."]}